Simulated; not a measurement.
{"formula": "CrMnCoSi", "space_group": "F-43m", "property": "optical response and colour of a metal", "method": {"name": "r²SCAN", "program": "dft", "known_error": "In our tests on 21 metals, its reflectance near 633 nm missed the measured one by 4 percentage points in the median, but by 19 to 28 in copper, TiN and AuAl₂, and in an earlier test by 38 in VN."}, "notes": ["The spectrum is that of independent particles, without local fields or spin–orbit coupling. The free electrons' damping isn't calculated, but taken as 0.1 eV. The transitions between bands are smeared by 0.1 eV, and their lifetimes, which would smooth peaks and dips, are left out.", "A reflectance is a flat surface's at normal incidence, and the colour is that of its mirror reflection in daylight. They and ε are means over polarisations. The film is free-standing and has that mean ε, and the sunlight is AM1.5G. The sphere is far smaller than the wavelength, and a value for a range is a mean over photon energy. The dip is the lowest clear local minimum from 390 to 750 nm, and its place is only rough.", "These are the figures of the magnetic order that is given, and can change much with that order. The plasma energy and colour can be far off if the moments are false.", "The remaining notes are on the crystal's structure and ground state.", "r²SCAN puts the magnetic metals Cr, Fe and Co too low in energy beside many of their compounds, so one that has been made can seem unstable, most of all where that element is among its competing phases.", "r²SCAN can give a metal moments that are too large, or that the real one lacks, and can choose the wrong order."], "caution": "Some of these results are doubtful; see the notes after them.", "structure": {"cell": {"a": 5.633}, "sites": [["Cr", "4a", 0, 0, 0], ["Mn", "4c", 0.25, 0.25, 0.25], ["Co", "4d", 0.75, 0.75, 0.75], ["Si", "4b", 0.5, 0.5, 0.5]], "relaxed_in": "r²SCAN", "starting_structure": "a calculated one from the Open Quantum Materials Database"}, "values": {"unscreened_plasma_energy_of_free_electrons_eV": null, "lowest_plasmon_eV": null, "interband_onset_eV": null, "reflectance_percent": {"450 nm": 57, "550 nm": 54, "633 nm": 49, "650 nm": 50}, "permittivity_at_633_nm": {"ε1": 16, "ε2": 20}, "dip_in_reflectance": {"wavelength_nm": 630, "reflectance_percent": 49}, "interband_ε2": {"0.5 eV": 3.0, "0.75 eV": 40, "1 eV": 32, "1.25 eV": 29, "1.5 eV": 21, "2 eV": 20, "3 eV": 19, "5 eV": 9.5}, "colour_CIELAB": {"L*": 78, "a*": -3, "b*": -3, "C*": 4}, "sunlight_absorbed_by_an_opaque_piece_percent": 46, "daylight_through_a_10_nm_film_percent": 16, "absorption_of_a_small_sphere_in_water_um2_per_um3": {"400 to 700 nm": 8.3, "700 to 1350 nm": 3.2}, "mean_interband_ε2_from_800_to_2500_nm": 28}, "ground_state": {"method": "r²SCAN", "program": "dft", "energy_above_hull_meV_per_atom": 116, "magnetic_order": "ferrimagnetic"}, "notes_on_the_results": {"notes": ["In this method it is a semimetal, whose few free carriers depend on how the Fermi level is smeared. Their plasma energy comes out about 1.4 eV, which is too rough to count as a value, and the plasmon gets none either.", "Up to 8 eV, the mean ε₂ of the transitions between bands has local peaks of 39 at 0.8 eV, 31 at 2.5 eV, 23 at 3.5 eV and 8.2 at 6.6 eV. It is already over 1 at 0.3 eV, the lowest energy that is looked at, so no onset is given.", "The absorption of a small sphere of it in water has no strong, clear peak between 0.5 and 5 eV, but rises to 55 μm² per μm³ by 5 eV. The sphere's plasmon needs ε₁ near −3.5 and a small ε₂."]}, "run_times": {"this_property": ["r²SCAN single point with independent-particle optics (4 atoms, 17×17×17 k-mesh, 58 bands, k·p interpolation between the k-points, spin-polarised): 74 s on 4 vCPUs (AMD EPYC)."]}}